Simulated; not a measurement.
{"formula": "Cs2PuI2Cl4", "space_group": "C2/m", "property": "electric field gradients and quadrupole couplings", "method": {"name": "r²SCAN+U (U = 1 eV on Pu)", "program": "dft", "known_error": "In our tests on 74 crystals, none a known magnet or with a U, 83 quadrupole couplings lay typically 10% from the measured ones, but small ones can be far off, and in four salts with nearly degenerate d orbitals Fe's Mössbauer splittings were mostly 1.6 to 3 times too large."}, "notes": ["The gradients are for atoms at rest. Vzz is the tensor's principal value of largest size. A coupling is the size of eQVzz/h, for the isotope's tabulated quadrupole moment Q (Stone, IAEA, INDC(NDS)-0833, 2021).", "Spin–orbit coupling is left out, which can move the gradients at and beside Pu and I. In our tests it moved some heavy elements' by next to nothing, and Bi's in Bi₂Se₃ by over half.", "The gradients are those of the magnetic state, whose order, uneven filling of the orbitals or slight distortion can give a site a gradient or an asymmetry that the structure's symmetry forbids. Where it makes a site's atoms differ, the largest is given. An NQR line leaves out the hyperfine field of that order, which would split it.", "The remaining notes are on the crystal's structure and ground state.", "r²SCAN+U can choose the wrong magnetic order, or give one to a crystal that really has none."], "caution": "Some of these results are doubtful; see the notes after them.", "values": {"sites": {"Cs": {"Vzz_1e21_V_per_m2": 1.66, "asymmetry": 0.29, "isotope": "133Cs", "quadrupole_coupling_size_MHz": 0.138, "highest_NQR_line_MHz": 0.029}, "Pu": {"Vzz_1e21_V_per_m2": null}, "I": {"Vzz_1e21_V_per_m2": 18.6, "asymmetry": 0.09, "isotope": "127I", "quadrupole_coupling_size_MHz": 309, "highest_NQR_line_MHz": 92.6}, "Cl": {"Vzz_1e21_V_per_m2": 3.89, "asymmetry": 0.1, "Vzz_axis": "towards a neighbouring Pu", "isotope": "35Cl", "quadrupole_coupling_size_MHz": 7.68, "highest_NQR_line_MHz": 3.85}}}, "structure": {"cell": {"a": 13.49, "b": 7.991, "c": 8.072, "beta": 125.03}, "sites": [["Cs", "4i", 0.2449, 0, 0.718], ["Pu", "2a", 0, 0, 0], ["I", "4i", 0.2717, 0, 0.2338], ["Cl", "8j", 0.0221, 0.2261, 0.2512]], "relaxed_in": "r²SCAN+U (U = 1 eV on Pu)", "starting_structure": "a calculated one from the Alexandria database"}, "ground_state": {"method": "r²SCAN+U", "program": "dft", "energy_above_hull_meV_per_atom": 40, "magnetic_order": "antiferromagnetic"}, "notes_on_the_results": {"notes": ["In 10²¹ V/m², Vzz comes out as +32.4 (asymmetry 0.92) at Pu. That isn't given as a value, since the f shell may be partly filled, and this calculation can't be relied on for which of its orbitals are filled.", "Among the atoms of Cl, Vzz lies along 2 different directions.", "By Löwdin's projections, Cl's p orbital along the axis of Vzz holds 1.74 electrons, and the two across it 1.82 each on average. These counts move charge from anions to cations, so they compare only between sites with like neighbours, and to about 0.03 electron. In our tests an imbalance of under 0.2 electron followed the gradient poorly.", "Where the asymmetry is near 1, Vzz's sign and axis say little.", "The remaining notes are on the crystal's structure and ground state.", "The crystal's relaxation began in space group I4/mmm with 9 atoms in the primitive cell, and didn't keep that symmetry.", "The ground state's moments on plutonium are the spins alone, without the orbital moments that spin–orbit coupling brings. The real moments on plutonium, and their order, may be quite different, or they may vanish.", "The electrons with a U may settle in several states, and this is the lowest that a search found in this cell. An order of f orbitals can distort a crystal far more here than it really does."]}, "run_times": {"this_property": ["r²SCAN+U single point with electric field gradients (18 atoms, 64 k-points, spin-polarised): 63 s on 16 vCPUs (Intel Xeon).", "r²SCAN+U single point (18 atoms, 64 k-points, spin-polarised): 79 s on 16 vCPUs (Intel Xeon).", "Together these used 38 vCPU-minutes."]}}